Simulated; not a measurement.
{"formula": "BaCu2HfS4", "space_group": "I222", "property": "refractive index and optical absorption", "method": {"name": "r²SCAN by independent particles, moved to HSE06's gap, without excitons, local fields, phonons or spin–orbit coupling", "program": "dft", "known_error": "In our tests on 54 crystals with direct gaps over 1.2 eV, it missed the refractive index measured below the gap by 3% on average, while Abbe numbers were about a quarter too high, and absorption near the edge was often only half the measured."}, "notes": ["The onsets share the error of HSE06's gap. In our tests on nine compounds of Cu with an early transition metal, HSE06 was usually too wide, by 0.3 eV on average, and in two such oxides of Ag it was within 0.25.", "Coordinates of k are in the reciprocal axes of the conventional cell.", "The remaining notes are on the crystal's structure and ground state.", "r²SCAN puts Cu's and Ag's filled d levels too high, so such a compound's gap is typically 0.6 to 1.1 eV too narrow, and can close."], "structure": {"cell": {"a": 6.151, "b": 7.516, "c": 8.329}, "sites": [["Ba", "2a", 0, 0, 0], ["Cu", "4j", 0, 0.5, 0.1496], ["Hf", "2c", 0, 0, 0.5], ["S", "8k", 0.2227, 0.1786, 0.326]], "relaxed_in": "r²SCAN", "starting_structure": "a calculated one from the Alexandria database"}, "values": {"refractive_index_at_long_wavelengths": 2.41, "electronic_permittivity": 5.82, "refractive_index_at_589_nm": 2.6, "refractive_index_at_589_nm_by_polarisation": {"along a": 2.59, "along b": 2.57, "along c": 2.65}, "birefringence_at_long_wavelengths": 0.059, "birefringence_at_589_nm": 0.087, "abbe_number": null, "onset_of_direct_absorption_at_1_per_μm_eV": 2.58, "onset_above_band_gap_eV": 0.22, "onset_of_direct_absorption_at_10_per_μm_eV": 3.03, "direct_absorption_at_589_nm_per_μm": 0, "efficiency_of_an_ideal_solar_cell_0.5_μm_thick_by_direct_absorption_percent": 10.0}, "ground_state": {"method": "r²SCAN", "program": "dft", "energy_above_hull_meV_per_atom": 83, "magnetic_order": "none"}, "notes_on_the_results": {"notes": ["Every transition is moved up by 0.73 eV, which makes the least direct gap 2.53 eV, as in HSE06. The band gap in HSE06 is 2.36 eV, and without phonons nothing is absorbed between the two.", "The transition across r²SCAN's least direct gap, at a point near k = (0.22, 0, 1), is weak: its Kane energy 2|p|²/m is 0.64 eV, as a mean over polarisations (0.00 along a, 1.6 along b and 0.29 along c). The first transition at that point whose mean Kane energy is 1 eV or more lies 0.40 eV higher.", "Some polarisation reaches 1 per μm at 2.54 eV, and at 3.07 eV all of them do, a spread of 0.53 eV. By axis, it is first reached at 3.07 eV along a, 2.54 eV along b and 2.61 eV along c.", "Up to 10 eV, the mean ε₂, smoothed by 0.1 eV, has peaks of 7.8 at 4.4 eV and 8.2 at 6.5 eV.", "The mean index rises by 0.2594 from 656 to 486 nm, for an Abbe number of 6.2, which doesn't count, since the crystal absorbs at or near those wavelengths.", "Sunlight (AM1.5G) offers 8.0 mA/cm² above the band gap of 2.36 eV, of which a film 500 nm thick on a mirror, with no reflection at its front, absorbs 5.3 by direct transitions. With only the radiative loss of a perfect absorber with that gap, a film's efficiency would be 10.0%."]}, "run_times": {"this_property": ["HSE06 single point with band energies (8 atoms, 45 k-points, bands at 6 k-points): 31 s on 16 vCPUs (AMD EPYC).", "r²SCAN single point with independent-particle optics, 2 runs (8 atoms, 96 k-points): 26 s (1 k-point for the optics, 25 empty bands) and 5.0 min (46 empty bands, k·p interpolation between the k-points) on 4 vCPUs (AMD EPYC).", "Together these used 30 vCPU-minutes."]}}